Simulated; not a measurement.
{"formula": "Ca3PbBr6Cl2", "space_group": "C2/m", "property": "spin–orbit splittings at the band edges", "method": {"name": "r²SCAN with spin–orbit coupling", "program": "dft", "known_error": "In our tests on 11 semiconductors with no atom heavier than tellurium, r²SCAN's split-off energies were typically 5% under the measured ones (in Carrier and Wei, arXiv:cond-mat/0403409), while its gaps are usually too narrow, and its spin splittings have had only one test against measurement (Sakano et al., arXiv:1205.3005)."}, "notes": ["The bands, and so the gap, were made self-consistent with spin–orbit coupling, with no atom moved.", "The crystal has an inversion, which with time reversal keeps every level twofold, so no band's spins are split.", "Coordinates of k are in the reciprocal axes of the conventional cell.", "The remaining notes are on the crystal's structure and ground state.", "Without spin–orbit coupling, the gap in r²SCAN+rVV10 of a halide of Tl or Pb is typically about 10% too narrow.", "With spin–orbit coupling a gap in r²SCAN+rVV10 is usually too narrow, so it needn't be nearer the real one than the gap without."], "structure": {"cell": {"a": 14.405, "b": 8.402, "c": 6.266, "beta": 94.19}, "sites": [["Ca", "2a", 0, 0, 0], ["Ca", "4f", 0.25, 0.25, 0.5], ["Pb", "2d", 0, 0.5, 0.5], ["Br", "4i", 0.3337, 0, 0.7578], ["Br", "8j", 0.0946, 0.2426, 0.7676], ["Cl", "4i", 0.1638, 0, 0.2704]], "relaxed_in": "r²SCAN+rVV10", "starting_structure": "a calculated one from the Alexandria database"}, "values": {"r²SCAN_gap_without_the_coupling_eV": 4.12, "r²SCAN_gap_with_the_coupling_eV": 3.39, "valence_top_at": "zone-boundary point k = (1, 0, −0.5)", "conduction_bottom_at": "zone-boundary point k = (0, 0, 0.5)", "valence_spin_splitting_meV": 0, "valence_spin_splitting_coefficient_α_eV_Å": 0, "conduction_spin_splitting_meV": 0, "conduction_spin_splitting_coefficient_α_eV_Å": 0}, "ground_state": {"method": "r²SCAN+rVV10", "program": "dft", "energy_above_hull_meV_per_atom": 36, "magnetic_order": "none"}, "notes_on_the_results": {"notes": ["Without the coupling, the conduction edge at the zone-boundary point k = (0, 0, 0.5) has three levels within 479 meV. With it, the second pair of levels there lies 1.22 eV higher than the first, and the third 1.51 eV higher. The closest fit to one threefold level has a split-off energy of 1.30 eV. That doesn't count as a value, since levels so far apart may be unrelated, and fit by chance.", "Without the coupling, the valence edge isn't a threefold level that lies clear of the other bands, so it gets no split-off energy."]}, "run_times": {"this_property": ["r²SCAN single point, 2 runs (12 atoms): 10 s (24 k-points) and 21 s (120 k-points) on 4 vCPUs (Intel Xeon).", "r²SCAN single point with band energies (12 atoms, 24 k-points, bands at 78 k-points): 20 s on 16 vCPUs (Intel Xeon).", "r²SCAN single point with band energies (12 atoms, 24 k-points, bands at 30 k-points): 26 s on 4 vCPUs (Intel Xeon).", "r²SCAN+SOC single point with band energies (12 atoms, 24 k-points, with a search for the band edges over many further k-points): 25 s on 16 vCPUs (Intel Xeon).", "Together these used 16 vCPU-minutes."]}}